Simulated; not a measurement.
{"formula": "MgCd4Te5", "space_group": "I-4m2", "property": "point defect", "of": {"defect": "interstitial H"}, "method": {"name": "r²SCAN+rVV10 supercell at one k-point, searched from several starting structures in PBEsol, corrected for its size, and set against HSE06's band edges", "program": "VASP 6.6.1, with our DFT code for the band edges and the permittivity, and pydefect 0.10.1 for the correction", "known_error": "Hydrogen's levels were 0.07 eV from measured ones on average in eight semiconductors; formation energies were 0.5 eV off for Schottky and Frenkel pairs, nearly all in halides, and a like calculation of neutral oxygen vacancies was 0.8 eV off."}, "notes": ["Charges from +1 to −1 were calculated, in a supercell of 50 atoms whose images lie 10.3 Å apart. There, at one mean-value k-point, away from Γ, VASP relaxed eleven defect structures with PBEsol, and then, with r²SCAN+rVV10, the best at each charge that the defect held. A relaxation stops, often at its first step in the second functional, once it is predicted to gain under 4 meV more in the first or 8 meV in the second, and that gain is counted. One that runs out of steps may have up to 50 meV left. The size correction (after Kumagai and Oba) uses a static permittivity of 9.6 to 9.7 by axis.", "H₂ is taken as no richer than at 1000 K and 1 bar, and all else is at 0 K.", "Only its likeliest places were calculated, so a lower one may have been missed. Only the nearest neighbours are listed, so longer bonds may be left out.", "The remaining notes are on the crystal's structure and ground state.", "The gap in r²SCAN+rVV10 is typically 20 to 30% too narrow, by our tests.", "With spin–orbit coupling a gap in r²SCAN+rVV10 is usually too narrow, so it needn't be nearer the real one than the gap without."], "values": {"host_band_gap_eV": 1.86, "stable_charges": [1, -1], "transition_levels": [{"charges": "+1/-1", "above_valence_band_eV": 1.26, "below_conduction_band_eV": 0.6}], "formation_energy_with_fermi_level_at_valence_band_top_eV": {"+1": 0.97, "-1": 3.49}, "formation_energy_with_fermi_level_in_mid_gap_eV": 1.9, "growth_for_these_energies": {"favours_the_defect": "most", "chemical_potentials_from_elements_at_0_K_eV": {"H": -0.71}, "in_equilibrium_with": ["H₂ gas at 1000 K and 1 bar"]}}, "structure": {"cell": {"a": 4.602, "c": 32.477}, "sites": [["Mg", "2a", 0, 0, 0], ["Cd", "4e", 0, 0, 0.1997], ["Cd", "4e", 0, 0, 0.4009], ["Te", "2c", 0, 0.5, 0.25], ["Te", "4f", 0, 0.5, 0.0484], ["Te", "4f", 0, 0.5, 0.6494]], "relaxed_in": "r²SCAN+rVV10", "starting_structure": "a calculated one, made by putting other elements into a structure from the Materials Project or the Crystallography Open Database and relaxing it with the learned potential PET-OMat"}, "ground_state": {"method": "r²SCAN+rVV10", "program": "our DFT code", "energy_above_hull_meV_per_atom": 1, "magnetic_order": "none"}, "notes_on_the_results": {"notes": ["Aligned by the mean electrostatic potential, HSE06's valence-band top lies 0.23 eV below r²SCAN+rVV10's, and its conduction-band bottom 0.16 eV above r²SCAN+rVV10's, whose gap is 1.47 eV with the supercell's settings. These values leave out spin–orbit coupling, which narrows the ground state's gap by 0.25 eV. Unless it is said below, a deep level stays put while those edges move, so its depth changes by that edge's shift.", "The level (+1/−1) takes more than one electron at once (negative U), and there the charge 0 lies 0.33 eV higher with its electron self-trapped (and its self-interaction taken out).", "At a charge of +1, it has 1 Te at 1.69 Å. At a charge of −1, it has 2 Cd at 1.93 to 2.02 Å, and one Cd atom has moved 0.9 Å towards it.", "The following capture's numbers are only for information, and aren't settled, since one of its two states is never stable. At a charge of 0 the defect can capture a hole from the valence-band top, which frees 1.59 eV. The atoms then move, by 5.8 amu^½ Å in mass-weighted distance, and give 0.64 eV to phonons, so the emission peaks at 0.95 eV. Of that relaxation, 0.05 eV is the correction for the cell's size, mostly for the ions' polarisation beyond it. The motion and its forces are only those within the cell. By the forces that set off that motion, the phonons' mean energy is 128 meV, and so the Huang–Rhys factor is 5.0. That makes the band 0.67 eV wide at half its height in the cold, and 0.68 eV at 300 K. The two states' parabolas cross 0.35 eV up, which is the classical barrier to capture without light. Any error in HSE06's gap passes into these energies. This capture is at the level (+1/0), 1.59 eV above the valence-band top and 0.27 eV below the conduction-band bottom. That isn't among the levels above, since the state at a charge of 0 misses being stable by 0.33 eV where it comes nearest. In that state the electron traps itself. 40% of its orbital is on one Te, with 18% on one Cd and 11% on one H nearby. The Te's bond to H, of 1.69 Å, lengthens by 0.28 Å, and its 3 bonds to Cd, of 2.90 Å, shorten by 0.08 Å. The Te moves 0.24 Å relative to those neighbours.", "With the Fermi level at the valence-band top, the formation energy is 2.56 eV at a charge of 0. By these runs that charge is never stable."]}, "run_times": {"this_property": ["Our DFT code, r²SCAN single point, 2 runs (10 atoms): 7 s (25 k-points) and 15 s (128 k-points) on 4 vCPUs (Intel Xeon Platinum 8488C).", "Our DFT code, r²SCAN single point with band energies, 3 runs (10 atoms): from 10 s (25 k-points, bands at 3 k-points) to 24 s (25 k-points, bands at 49 k-points) on 4 vCPUs, summing to 45 s.", "Our DFT code, HSE06 single point (10 atoms, 25 k-points): 37 s on 16 vCPUs (AMD EPYC).", "Our DFT code, r²SCAN DFPT Γ-point phonons, permittivity and Born charges with their ground state (10 atoms, 49 k-points, 200-point k-mesh for the density and further k-points of its own for the field's response): 3.2 min on 4 vCPUs (AMD EPYC 9R45).", "pydefect, finite-size charge corrections, 15 runs: 2 to 3 s each on 4 vCPUs (Intel Xeon), summing to 31 s.", "Its runs, timed or not, include those on the perfect crystal, and any on an element, but not those behind its hull of competing phases."]}}